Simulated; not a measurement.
{"formula": "MgRh2Zn2Ga2", "space_group": "R-3m", "property": "optical response and colour of a metal", "method": {"name": "r²SCAN", "program": "dft", "known_error": "In our tests on 21 metals, its reflectance near 633 nm missed the measured one by 4 percentage points in the median, but by 19 to 28 in copper, TiN and AuAl₂, and in an earlier test by 38 in VN."}, "notes": ["The spectrum is that of independent particles, without local fields or spin–orbit coupling. The free electrons' damping isn't calculated, but taken as 0.1 eV. The transitions between bands are smeared by 0.1 eV, and their lifetimes, which would smooth peaks and dips, are left out.", "A reflectance is a flat surface's at normal incidence, and the colour is that of its mirror reflection in daylight. They and ε are means over polarisations. The film is free-standing and has that mean ε, and the sunlight is AM1.5G. The sphere is far smaller than the wavelength, and a value for a range is a mean over photon energy.", "The lowest plasmon is taken as the first energy at which ε₁ rises through zero with an ε₂ under 2, or under 5 if that zero is sharp. The strongest peak of energy loss can lie far higher. Over 8 eV ε₁ often grazes zero, so the plasmon can be many eV wide, and another zero could have counted. Its energy hasn't been tested against measurement."], "values": {"unscreened_plasma_energy_of_free_electrons_eV": 5.59, "least_unscreened_plasma_energy_over_polarisations_eV": 4.1, "polarisation_of_plasmon_and_onset": "across c", "lowest_plasmon_eV": 15.2, "interband_onset_eV": null, "reflectance_percent": {"450 nm": 46, "550 nm": 48, "633 nm": 49, "650 nm": 50}, "permittivity_at_633_nm": {"ε1": 1.4, "ε2": 13}, "interband_ε2": {"0.5 eV": 69, "0.75 eV": 31, "1 eV": 18, "1.25 eV": 11, "1.5 eV": 10, "2 eV": 13, "3 eV": 13, "5 eV": 7.2}, "colour_CIELAB": {"L*": 75, "a*": 2, "b*": 2, "C*": 2}, "sunlight_absorbed_by_an_opaque_piece_percent": 40, "daylight_through_a_10_nm_film_percent": 32, "width_of_hyperbolic_range_eV": 0.0, "absorption_of_a_small_sphere_in_water_um2_per_um3": {"400 to 700 nm": 18, "700 to 1350 nm": 7.1}, "mean_interband_ε2_from_800_to_2500_nm": 23}, "structure": {"cell": {"a": 4.283, "c": 19.729}, "sites": [["Mg", "3a", 0, 0, 0], ["Rh", "6c", 0, 0, 0.2695], ["Zn", "6c", 0, 0, 0.1389], ["Ga", "6c", 0, 0, 0.4061]], "relaxed_in": "r²SCAN", "starting_structure": "a calculated one from the Alexandria database"}, "ground_state": {"method": "r²SCAN", "program": "dft", "energy_above_hull_meV_per_atom": 63, "magnetic_order": "none"}, "notes_on_the_results": {"notes": ["The free electrons' plasma energy is 5.59 eV (6.2 across c and 4.1 along c). The plasmon is given for light polarised across c, where the crystal conducts best. That polarisation's ε₁ first rises through zero at 4.69 eV, but with an ε₂ of 6.4 that is too damped to count as a plasmon. The lowest zero that is sharp, or has little loss, is the plasmon at 15.20 eV.", "Up to 8 eV, the mean ε₂ of the transitions between bands has local peaks of 14 at 2.2 eV and 9.0 at 5.5 eV. For light polarised across c, the ε₂ of the transitions between bands is already over 1 at 0.3 eV, the lowest energy that is looked at, so no onset is given. A clear window, in which it stays under 1 just above the plasmon, is looked for only where the plasmon lies under 5 eV.", "At 633 nm, by axis, ε is −3.8 + 12i across c and 12 + 14i along c. Depending on the polarisation, it reflects 53% across c and 43% along c, a contrast of 10 points.", "The absorption of a small sphere of it in water has no strong, clear peak between 0.5 and 5 eV, but rises to 55 μm² per μm³ by 5 eV. The sphere's plasmon needs ε₁ near −3.5 and a small ε₂.", "From 1.32 eV to 3.49 eV, ε₁ is negative for one polarisation and positive for another, and that is the widest of several such stretches. But to count as hyperbolic it has to be larger in size than ε₂ in both, and no such range is 0.05 eV wide. Within that stretch it comes nearest at 1.54 eV, where ε is −12 + 13i across c and 6.6 + 7.5i along c.", "The remaining notes are on the crystal's structure and ground state.", "The crystal's relaxation began in space group C2/m with 7 atoms in the primitive cell, and ended within 0.03 Å of the higher symmetry of space group R-3m."]}, "run_times": {"this_property": ["r²SCAN single point with independent-particle optics (7 atoms, 600 k-points, 92 bands, k·p interpolation between the k-points): 1.9 min on 4 vCPUs (AMD EPYC)."]}}